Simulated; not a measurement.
{"formula": "C6H16Cl2N2O3", "space_group": "P2_1", "property": "large polarons", "method": {"name": "r²SCAN+rVV10, by Fröhlich's model and Feynman's solution of it, from the band masses, the Born charges and the vibrations at Γ, with the response to a field in r²SCAN", "program": "dft", "known_error": "In our tests on six simple semiconductors and halides, the electrons' coupling lay within 20% of the value that follows from measurements in five (listed by Devreese, arXiv:cond-mat/0004497) and was half of it in CuCl (whose measured phonon we took from memory), and holes, edges of d or f bands and compounds of Pb, Bi or Po weren't tested."}, "notes": ["Masses are in electron masses, at the polar phonons' energy from each band edge, and α is the Fröhlich coupling. The model leaves out short-range forces, which can trap a carrier whatever its α.", "Here k is in the reciprocal vectors of the cell that is given.", "The remaining notes are on the crystal's structure and ground state.", "In a crystal of molecules, the gap in r²SCAN+rVV10 was typically 35 to 45% narrower than by G₀W₀ in our tests."], "caution": "Some of these results are doubtful; see the notes after them.", "structure": {"cell": {"a": 7.553, "b": 9.053, "c": 7.795, "beta": 112.93}, "sites": [["C", "2a", 0.0434, 0, 0.4243], ["C", "2a", 0.0734, 0.1379, 0.3237], ["C", "2a", 0.1534, 0.0363, 0.6315], ["C", "2a", 0.3296, 0.1164, 0.6291], ["C", "2a", 0.3989, 0.7983, 0.2063], ["C", "2a", 0.4429, 0.2009, 0.8069], ["H", "2a", 0.0184, 0.5821, 0.2423], ["H", "2a", 0.0516, 0.7102, 0.7193], ["H", "2a", 0.1059, 0.1132, 0.2027], ["H", "2a", 0.1042, 0.9015, 0.3876], ["H", "2a", 0.1915, 0.9364, 0.7163], ["H", "2a", 0.1699, 0.8885, 0.0088], ["H", "2a", 0.2152, 0.5568, 0.5949], ["H", "2a", 0.1972, 0.3152, 0.5089], ["H", "2a", 0.2969, 0.7321, 0.242], ["H", "2a", 0.3419, 0.2437, 0.4084], ["H", "2a", 0.343, 0.2674, 0.8452], ["H", "2a", 0.3532, 0.5372, 0.0531], ["H", "2a", 0.4226, 0.039, 0.5953], ["H", "2a", 0.4221, 0.6467, 0.9128], ["H", "2a", 0.4341, 0.0134, 0.9676], ["H", "2a", 0.4624, 0.8812, 0.3159], ["O", "2a", 0.0476, 0.1375, 0.6916], ["O", "2a", 0.1526, 0.4683, 0.6194], ["O", "2a", 0.3052, 0.8679, 0.0304], ["N", "2a", 0.2415, 0.218, 0.4652], ["N", "2a", 0.4689, 0.5918, 0.0399], ["Cl", "2a", 0.1204, 0.4382, 0.0947], ["Cl", "2a", 0.4195, 0.7252, 0.6548]], "relaxed_in": "r²SCAN+rVV10", "starting_structure": "a measured one from the Crystallography Open Database"}, "values": {"electron_frohlich_coupling": 3.8, "electron_polaron_binding_meV": 150, "electron_polaron_mass_m_e": 2.6, "hole_frohlich_coupling": 9.71, "hole_polaron_binding_meV": null, "hole_polaron_mass_m_e": null, "mean_longitudinal_polar_phonon_meV": 37}, "ground_state": {"method": "r²SCAN+rVV10", "program": "dft", "energy_above_hull_meV_per_atom": 155, "magnetic_order": "none"}, "notes_on_the_results": {"notes": ["ε∞ is 2.63 and ε₀ is 4.73, and 1/ε∞ − 1/ε₀, as a mean over directions, is 0.169. The longitudinal polar modes that screen most lie between 13 and 168 meV. One mean stands for them only roughly.", "Electrons, at Γ: the conductivity mass is 1.1, and α uses ⟨√m⟩² = 1.1. Summed over the polar modes, α is 3.80, and with a mean phonon of 37 meV the length √(ħ/2mω) is 9.7 Å. The polaron is bound by 150 meV, and its mass is 2.6.", "Holes, at a point near k = (0.42, 0, −0.14): the conductivity mass is 6.2, and α uses ⟨√m⟩² = 6.9. Summed over the polar modes, α is 9.71, and with a mean phonon of 37 meV the length √(ħ/2mω) is 3.9 Å. The polaron is bound by 473 meV, and its mass is 790. By direction and band, the masses run from about 3.8 to 16 or more, so one mass stands for them only roughly. The polaron's binding and mass count as no value, since so strongly coupled a carrier may well trap itself and hop, which a large polaron's model doesn't describe.", "The remaining notes are on the crystal's structure and ground state.", "Another structure of this formula, a measured one (COD 2022065) in space group P2_1 too, made of separate Cl and C₆H₁₆O₃N₂ groups whose atoms are bonded differently, lies 34 meV per atom below the crystal."]}, "run_times": {"this_property": ["r²SCAN+rVV10 finite-difference Γ-point phonons with their ground state (58 atoms, 20 k-points): 73 min on 16 vCPUs (AMD EPYC).", "r²SCAN DFPT permittivity and Born charges with their ground state (58 atoms, 20 k-points): 3.0 min on 16 vCPUs (Intel Xeon).", "r²SCAN+rVV10 single point with band energies, 3 runs (58 atoms, 20 k-points): from 30 s (bands at 1 k-point) to 79 s (bands at 105 k-points) on 16 vCPUs, summing to 3.1 min.", "Together these used 21 vCPU-hours."]}}